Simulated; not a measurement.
{"material": "amorphous Al₂Ba₂O₅ on GaN", "family": "amorphous insulators on GaN and silicon carbide", "design": {"channel": "GaN", "host": "Al", "guest": "Ba", "share": 0.5, "nitrogen": 0}, "what": "one cell of amorphous Al₂Ba₂O₅", "formula": "Al24Ba24O60", "method": "Quenched from the melt with the learned potential PET-MAD, which also gave the vibrations, and relaxed with its cell in r²SCAN (our DFT code). The gap with vibrations is from one snapshot, so its difference from the gap at rest is noisy. A gap is at Γ. It passes over one filled level for every 20 anions, and up to as many empty ones that are spread over fewer than ten atoms. Our DFT code is version 0.2.0, and VASP is version 6.6.1, in our patched build r10. PET-MAD gives forces in two ways, as the gradient of its energy and by a quicker direct prediction, which needn't agree with it. This cell was quenched with the gradient, and the glasses in the method's own check against measurements with the direct forces. The optical permittivity is from r²SCAN in VASP.", "check_against_measurements": {"summary": "Barriers for holes were compared with 18 photoemission values from three groups, mostly of simple oxides on GaN. A change of insulator within one group's values was 0.63 eV off, against 1.03 eV for predicting no change, but among the metal oxides alone it was hardly better than predicting no change. Barriers for electrons failed the same check (1.6 eV off, no better than no change), and oxynitrides, the interface's own dipole and the other properties are unchecked.", "properties": {"barrier for holes": {"bar": "missed, with an error in a change of 0.63 eV, where 0.5 was allowed and predicting no change gives 1.03", "least_change_taken_as_resolved": "0.65 eV"}}, "failed": {"barrier for electrons": "an error in a change of 1.63 eV, against a bar of 0.50 and 1.60 for predicting no change"}}, "known_limit": "Against 12 measured cases on GaN and SiC, ten of this method's conduction edges were within about 0.8 eV, as often high as low. MgO's was about 3 eV too low, and that of an oxide of Al and Ti 1.5 eV too high. So a change in the barrier for electrons between insulators was no better than predicting none.", "caveats": ["By our own rule, a cell is partly crystallised if its cations' strongest Bragg peak is over half a perfect crystal's. Glassy ones have 0.15 to 0.4 of it, and some lie between.", "The hybrid's gaps of these glasses can miss those of real films by about 2 eV either way. Silica's is 9.9 eV against a measured 8.9 (Afanas'ev and Stesmans, 2000), and MgO's barriers on GaN are 2.3 eV for holes and 0.1 for electrons, against a measured 1.2 and 2.8 (Supardan and colleagues, 2019)."], "quench_ps": 13.8, "partly_crystallised": false, "density_g_cm3": 4.15, "optical_permittivity_zz": 2.899, "gap_ev": {"r2scan": 3.301, "hse06": 4.23, "dielectric_dependent_pbe0": 5.755, "dielectric_dependent_pbe0_with_vibrations": 5.449}, "cations": {"Al": {"anions_around": 4.042, "median_bond_angstrom": 1.766}, "Ba": {"anions_around": 5.542, "median_bond_angstrom": 2.726}}, "largest_force_left_ev_angstrom": 0.043, "structure_from_learned_potential": {"lattice_angstrom": [[12.544, 0.0, 0.0], [0.0, 12.544, 0.0], [0.0, 0.0, 12.544]], "sites_fractional": [["Al", 0.8907, 0.3967, 0.4317], ["O", 0.5598, 0.2892, 0.5422], ["O", 0.2412, 0.0094, 0.0554], ["Al", 0.8585, 0.3715, 0.8476], ["Ba", 0.5754, 0.9135, 0.3202], ["O", 0.1159, 0.798, 0.3044], ["O", 0.3556, 0.4657, 0.8728], ["Ba", 0.4451, 0.0712, 0.9861], ["O", 0.8246, 0.307, 0.5057], ["O", 0.3498, 0.3446, 0.6667], ["O", 0.0841, 0.6115, 0.8998], ["O", 0.0607, 0.8101, 0.7802], ["O", 0.2774, 0.2238, 0.9643], ["O", 0.5967, 0.0641, 0.4592], ["Ba", 0.7091, 0.4325, 0.6249], ["Al", 0.8132, 0.8257, 0.5291], ["Ba", 0.6004, 0.631, 0.1705], ["O", 0.7958, 0.4142, 0.9658], ["Al", 0.2165, 0.5597, 0.4309], ["Al", 0.2237, 0.3587, 0.6004], ["O", 0.6161, 0.0108, 0.0894], ["Al", 0.2232, 0.9408, 0.9338], ["Al", 0.0822, 0.7505, 0.9082], ["Ba", 0.2647, 0.6846, 0.1823], ["Ba", 0.0335, 0.589, 0.6797], ["Ba", 0.1481, 0.4121, 0.8957], ["O", 0.5317, 0.3918, 0.7324], ["Ba", 0.7181, 0.0975, 0.7743], ["O", 0.9371, 0.6783, 0.3698], ["O", 0.7048, 0.7958, 0.4489], ["O", 0.3363, 0.6111, 0.3835], ["O", 0.4931, 0.2199, 0.3308], ["Al", 0.2715, 0.1358, 0.5051], ["Al", 0.7061, 0.905, 0.0738], ["O", 0.3841, 0.8239, 0.3077], ["Ba", 0.237, 0.9671, 0.2729], ["O", 0.86, 0.7018, 0.5778], ["O", 0.0163, 0.9997, 0.6664], ["O", 0.2674, 0.1629, 0.3681], ["Ba", 0.1298, 0.3351, 0.2947], ["Al", 0.0256, 0.9466, 0.7941], ["O", 0.8408, 0.9552, 0.0809], ["Al", 0.4138, 0.725, 0.4029], ["Al", 0.6705, 0.141, 0.0923], ["Ba", 0.7979, 0.4102, 0.1681], ["Ba", 0.1142, 0.8638, 0.5409], ["O", 0.1183, 0.0141, 0.8728], ["Al", 0.3575, 0.2216, 0.2792], ["O", 0.6804, 0.818, 0.1769], ["O", 0.874, 0.4894, 0.7697], ["Ba", 0.886, 0.774, 0.2033], ["Al", 0.648, 0.6672, 0.4607], ["Al", 0.8892, 0.9898, 0.6111], ["O", 0.4039, 0.1613, 0.5514], ["Al", 0.8687, 0.613, 0.4692], ["O", 0.1354, 0.6582, 0.4932], ["O", 0.1383, 0.5629, 0.3094], ["O", 0.4202, 0.7669, 0.5362], ["O", 0.7423, 0.166, 0.9788], ["O", 0.7867, 0.898, 0.6513], ["O", 0.9769, 0.2973, 0.867], ["O", 0.1145, 0.1994, 0.132], ["O", 0.9396, 0.4987, 0.5074], ["O", 0.3965, 0.5807, 0.6851], ["O", 0.4977, 0.1686, 0.7597], ["O", 0.3334, 0.9642, 0.8482], ["O", 0.9668, 0.7914, 0.9822], ["O", 0.9041, 0.9249, 0.485], ["O", 0.4149, 0.6064, 0.0741], ["Ba", 0.9576, 0.1395, 0.0016], ["Ba", 0.2593, 0.1495, 0.7771], ["O", 0.588, 0.4064, 0.2289], ["Ba", 0.4304, 0.9509, 0.6451], ["Ba", 0.3658, 0.679, 0.8862], ["Ba", 0.7039, 0.7493, 0.7516], ["O", 0.1852, 0.2245, 0.573], ["O", 0.9307, 0.3591, 0.3098], ["Ba", 0.6198, 0.3281, 0.9062], ["Ba", 0.7871, 0.1323, 0.4152], ["O", 0.2545, 0.0006, 0.5308], ["O", 0.2018, 0.8035, 0.9617], ["O", 0.803, 0.603, 0.1316], ["O", 0.5417, 0.6692, 0.3696], ["O", 0.3347, 0.3566, 0.257], ["O", 0.6013, 0.6355, 0.59], ["O", 0.7421, 0.5651, 0.4315], ["Al", 0.519, 0.1759, 0.4691], ["Al", 0.0744, 0.6788, 0.3634], ["O", 0.7358, 0.8382, 0.9476], ["O", 0.5531, 0.2306, 0.0897], ["Ba", 0.8664, 0.6068, 0.9477], ["O", 0.7693, 0.2925, 0.7718], ["Al", 0.4057, 0.455, 0.744], ["O", 0.3447, 0.1455, 0.1656], ["Al", 0.5817, 0.2684, 0.2251], ["Al", 0.4762, 0.6842, 0.6369], ["Ba", 0.4621, 0.4456, 0.4024], ["Al", 0.232, 0.1524, 0.077], ["O", 0.702, 0.1918, 0.2224], ["O", 0.8343, 0.1133, 0.6116], ["O", 0.5067, 0.7716, 0.7431], ["O", 0.9025, 0.9758, 0.8568], ["Al", 0.8697, 0.8894, 0.9592], ["Ba", 0.3998, 0.401, 0.0685], ["O", 0.1339, 0.4053, 0.6948], ["Ba", 0.9732, 0.2536, 0.6581], ["Al", 0.4796, 0.2707, 0.6619], ["O", 0.2367, 0.4336, 0.4832]]}, "structure_after_r2scan": {"lattice_angstrom": [[12.857, 0.398, -0.07], [0.398, 12.263, 0.206], [-0.07, 0.206, 12.461]], "sites_fractional": [["Al", 0.8552, 0.4528, 0.4181], ["O", 0.552, 0.2749, 0.5471], ["O", 0.2349, 0.0108, 0.0614], ["Al", 0.8902, 0.3516, 0.844], ["Ba", 0.5743, 0.9273, 0.3075], ["O", 0.1326, 0.8199, 0.3173], ["O", 0.3526, 0.4702, 0.8622], ["Ba", 0.4314, 0.0847, 0.9479], ["O", 0.7863, 0.3485, 0.4688], ["O", 0.3559, 0.3342, 0.6683], ["O", 0.0954, 0.5962, 0.9309], ["O", 0.0538, 0.7919, 0.8029], ["O", 0.2593, 0.2142, 0.9436], ["O", 0.6012, 0.0598, 0.4575], ["Ba", 0.6775, 0.4204, 0.6249], ["Al", 0.8134, 0.8535, 0.5276], ["Ba", 0.5828, 0.6173, 0.1702], ["O", 0.8677, 0.3689, 0.9814], ["Al", 0.2304, 0.5719, 0.4318], ["Al", 0.2337, 0.3634, 0.5999], ["O", 0.604, 0.0021, 0.0625], ["Al", 0.2129, 0.9341, 0.9475], ["Al", 0.0832, 0.7374, 0.9355], ["Ba", 0.2709, 0.6984, 0.1804], ["Ba", 0.0449, 0.6025, 0.6897], ["Ba", 0.1483, 0.3967, 0.8906], ["O", 0.5313, 0.3437, 0.7596], ["Ba", 0.7196, 0.1117, 0.7744], ["O", 0.9533, 0.7052, 0.3798], ["O", 0.7163, 0.8084, 0.4432], ["O", 0.3467, 0.6204, 0.3843], ["O", 0.4813, 0.2139, 0.3255], ["Al", 0.2684, 0.1409, 0.5027], ["Al", 0.6946, 0.8894, 0.0682], ["O", 0.3976, 0.8314, 0.3073], ["Ba", 0.2436, 0.9766, 0.2709], ["O", 0.8719, 0.7284, 0.5853], ["O", 0.0118, 0.992, 0.6804], ["O", 0.2631, 0.1676, 0.3636], ["Ba", 0.1215, 0.3618, 0.2955], ["Al", 0.0108, 0.9303, 0.8085], ["O", 0.8222, 0.9374, 0.092], ["Al", 0.4281, 0.7276, 0.405], ["Al", 0.6567, 0.1288, 0.0817], ["Ba", 0.7977, 0.3712, 0.1729], ["Ba", 0.1077, 0.8784, 0.5321], ["O", 0.0944, 0.9958, 0.8938], ["Al", 0.3467, 0.2294, 0.2735], ["O", 0.6643, 0.8034, 0.1738], ["O", 0.9177, 0.4785, 0.7841], ["Ba", 0.8511, 0.7276, 0.2062], ["Al", 0.6657, 0.6776, 0.4572], ["Al", 0.8908, 0.0125, 0.6151], ["O", 0.3998, 0.1532, 0.5437], ["Al", 0.8899, 0.6389, 0.4813], ["O", 0.1455, 0.6666, 0.4984], ["O", 0.1496, 0.5814, 0.3105], ["O", 0.4363, 0.7614, 0.54], ["O", 0.7367, 0.1711, 0.9811], ["O", 0.7834, 0.928, 0.6473], ["O", 0.9973, 0.2546, 0.8281], ["O", 0.1102, 0.2174, 0.1228], ["O", 0.9382, 0.5063, 0.5185], ["O", 0.4506, 0.5503, 0.6697], ["O", 0.5028, 0.1207, 0.7458], ["O", 0.3085, 0.9537, 0.8489], ["O", 0.9659, 0.7743, 0.0064], ["O", 0.9008, 0.9529, 0.4857], ["O", 0.4103, 0.6039, 0.065], ["Ba", 0.954, 0.1386, 0.0038], ["Ba", 0.1786, 0.1299, 0.763], ["O", 0.5815, 0.395, 0.2263], ["Ba", 0.4205, 0.9468, 0.6575], ["Ba", 0.3632, 0.6791, 0.8785], ["Ba", 0.7149, 0.7649, 0.7523], ["O", 0.1833, 0.2378, 0.5639], ["O", 0.9259, 0.4181, 0.3066], ["Ba", 0.6532, 0.3575, 0.9304], ["Ba", 0.7704, 0.1485, 0.4216], ["O", 0.2427, 0.0099, 0.5464], ["O", 0.1983, 0.7942, 0.9833], ["O", 0.7668, 0.5633, 0.1144], ["O", 0.5554, 0.6649, 0.3765], ["O", 0.3245, 0.3697, 0.2544], ["O", 0.6338, 0.642, 0.5907], ["O", 0.775, 0.5875, 0.417], ["Al", 0.5124, 0.1674, 0.4667], ["Al", 0.0864, 0.6992, 0.3661], ["O", 0.7416, 0.8163, 0.9525], ["O", 0.5449, 0.2311, 0.0777], ["Ba", 0.888, 0.5801, 0.9594], ["O", 0.7744, 0.3158, 0.7803], ["Al", 0.4177, 0.4357, 0.7463], ["O", 0.337, 0.1633, 0.1544], ["Al", 0.5688, 0.2564, 0.2176], ["Al", 0.5037, 0.6748, 0.6375], ["Ba", 0.4586, 0.4381, 0.3996], ["Al", 0.2244, 0.1584, 0.0696], ["O", 0.682, 0.1641, 0.2185], ["O", 0.8463, 0.1463, 0.6124], ["O", 0.5177, 0.7556, 0.7503], ["O", 0.8887, 0.9612, 0.866], ["Al", 0.8655, 0.8743, 0.9745], ["Ba", 0.3883, 0.398, 0.059], ["O", 0.1439, 0.416, 0.6892], ["Ba", 0.9709, 0.3072, 0.6196], ["Al", 0.4748, 0.2418, 0.6672], ["O", 0.2536, 0.4404, 0.4824]]}, "run_times": ["r²SCAN and HSE06 on the channel's crystal in our DFT code (4 atoms): 11 s on 16 vCPUs (Intel Xeon).", "melt and quench of the insulator on the channel with PET-MAD, 10 runs (285 atoms): 631 to 1,203 s each on 16 vCPUs (AMD EPYC, Intel Xeon).", "r²SCAN relaxation of the stack in our DFT code, 10 runs (375 atoms): 346 to 986 s each on 16 vCPUs (AMD EPYC, Intel Xeon).", "melt, quench and vibrations of the glass with PET-MAD, on its energy's gradient, 6 runs (108 atoms): 2,000 to 3,455 s each on 4 vCPUs (AMD EPYC, Intel Xeon).", "r²SCAN relaxation of the glass in our DFT code, 6 runs (108 atoms): 243 to 555 s each on 16 vCPUs (AMD EPYC, Intel Xeon).", "levels of the glass in our DFT code, once with HSE06 and twice with dielectric-dependent PBE0, 6 runs (108 atoms): 201 to 757 s each on 16 vCPUs (AMD EPYC, Intel Xeon)."]}